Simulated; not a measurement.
{"formula": "YTaO4", "space_group": "P2_1/c", "property": "Seebeck coefficient against doping and temperature", "of": {"carriers": "electrons"}, "method": {"name": "Boltzmann equation at a constant relaxation time, on r²SCAN's bands with spin–orbit coupling", "program": "The DFT code and BoltzTraP2 26.3.1", "known_error": "In our only tests with gaps over 1 eV in r²SCAN, on three oxides and TiCoSb, whose gaps reach 2.2 eV, it fell short of all 14 measured coefficients, typically by a third."}, "notes": ["BoltzTraP2 interpolated the bands from 284 k-points that symmetry leaves distinct, and misses further points near the edges by about 2 meV.", "Each mass is that of one parabolic band with as many electrons and the same conductivity or Seebeck coefficient.", "While one sign of carrier conducts, the coefficient depends on how the relaxation time changes with energy, and not on its length. The second set of values has scattering in proportion to the density of states, which in doped crystals missed measurements by more, nearly always falling short, and sometimes had the wrong sign.", "Doping only moves the Fermi level in the static crystal's bands, which is crude at 10²¹ per cm³. Phonon drag and polarons are left out, and whether the crystal can be so doped or so heated isn't calculated.", "The remaining notes are on the crystal's structure and ground state.", "In a wide-gap oxide of Ti, V, Nb, Ta, Mo or W, the gap in r²SCAN is typically 0 to 15% below the measured edge of absorption, by our tests."], "caution": "Some of these results are doubtful; see the notes after them.", "values": {"net_doping_per_cm3": [1e+18, 1e+19, 1e+20, 1e+21], "seebeck_coefficient_microvolt_per_K": {"300 K": [-698, -500, -303, -119], "600 K": [-767, -568, -370, -175], "900 K": [-802, -604, -405, -208]}, "seebeck_coefficient_with_scattering_by_density_of_states_microvolt_per_K": {"300 K": [-650, -453, -262, -105], "600 K": [-742, -544, -347, -158], "900 K": [-780, -582, -384, -188]}, "seebeck_coefficient_by_axis_microvolt_per_K": {"best conducting": {"300 K": [-701, -503, -307, -124], "600 K": [-773, -575, -377, -182], "900 K": [-808, -610, -412, -214]}, "second": {"300 K": [-692, -493, -296, -107], "600 K": [-744, -546, -347, -147], "900 K": [-771, -572, -374, -173]}, "third": {"300 K": [-672, -474, -277, -91], "600 K": [-731, -532, -334, -137], "900 K": [-767, -569, -370, -174]}}, "conductivity_over_relaxation_time_1e18_per_ohm_m_s": {"300 K": [0.014, 0.14, 1.4, 13], "600 K": [0.013, 0.13, 1.3, 12], "900 K": [0.012, 0.12, 1.2, 11]}, "conductivity_over_relaxation_time_by_axis_1e18_per_ohm_m_s": {"best conducting": {"300 K": [0.032, 0.32, 3.2, 32], "600 K": [0.031, 0.31, 3.1, 31], "900 K": [0.03, 0.3, 3.0, 29]}, "second": {"300 K": [0.0062, 0.062, 0.62, 5.7], "600 K": [0.0051, 0.051, 0.51, 4.6], "900 K": [0.0042, 0.042, 0.41, 3.7]}, "third": {"300 K": [0.0029, 0.029, 0.28, 2.2], "600 K": [0.0021, 0.021, 0.2, 1.7], "900 K": [0.0016, 0.016, 0.16, 1.4]}}, "fermi_level_above_the_conduction_band_bottom_eV": {"300 K": [-0.15, -0.09, -0.02, 0.06], "600 K": [-0.34, -0.23, -0.1, 0.04], "900 K": [-0.56, -0.38, -0.2, 0.0]}, "conductivity_mass_in_electron_masses": {"300 K": [2.0, 2.0, 2.0, 2.1], "600 K": [2.2, 2.2, 2.2, 2.3], "900 K": [2.4, 2.4, 2.4, 2.5]}, "seebeck_mass_in_electron_masses": {"300 K": [4.9, 4.9, 4.9, 4.5], "600 K": [4.2, 4.2, 4.1, 3.9], "900 K": [3.6, 3.6, 3.6, 3.4]}, "highest_power_factor_over_relaxation_time_1e10_W_per_m_K2_s": {"300 K": 20, "600 K": 38, "900 K": 49}, "doping_at_that_power_factor_per_cm3": {"300 K": 6e+20, "600 K": 1e+21, "900 K": 1e+21}, "seebeck_coefficient_at_that_power_factor_microvolt_per_K": {"300 K": -160, "600 K": -175, "900 K": -208}, "gap_of_these_bands_eV": 4.27}, "structure": {"cell": {"a": 7.515, "b": 5.311, "c": 7.542, "beta": 98.26}, "sites": [["Y", "4e", 0.146, 0.2218, 0.3897], ["Ta", "4e", 0.336, 0.7295, 0.1856], ["O", "4e", 0.1112, 0.5127, 0.1705], ["O", "4e", 0.1743, 0.0014, 0.1195], ["O", "4e", 0.3317, 0.6278, 0.9365], ["O", "4e", 0.4336, 0.0976, 0.8097]], "relaxed_in": "r²SCAN", "starting_structure": "a calculated one from the Alexandria database"}, "ground_state": {"method": "r²SCAN", "program": "dft", "energy_above_hull_meV_per_atom": 21, "magnetic_order": "none"}, "notes_on_the_results": {"notes": ["The bands have a gap of 4.27 eV, against a gap of 4.32 eV without spin–orbit coupling.", "Within 0.3 eV of their bottom, the conduction bands have minima at the zone-boundary point k = (0.5, 0.5, 0) (one valley, shared by 2 bands) and at a point near k = (0.1, 0.28, 0) (2 valleys, 0.30 eV higher). Here k is in the reciprocal axes of the conventional cell. Valleys with a barrier of under 15 meV between them count as one.", "The values without an axis are for grains of all orientations side by side. In so low a symmetry the axes are the conductivity's principal ones, which are found anew at each doping and temperature. It can conduct under 5% as well along the third as it does at best, so the coefficient there is of little use.", "The highest power factor is sought among the dopings of 10¹⁷ to 10²¹ per cm³ that give the coefficient the carriers' own sign, and leave the Fermi level within 0.5 eV of the gap. At 600 and 900 K it is still rising at one of those limits.", "The remaining notes are on the crystal's structure and ground state.", "The crystal lies 21 meV per atom above another structure of this formula, a measured one (COD 1535553) in space group P2/c."]}, "run_times": {"this_property": ["r²SCAN+SOC single point with band energies, 4 runs (24 atoms, 32 k-points): from 27 s (bands at 46 k-points) to 58 s (bands at 98 k-points) on 16 vCPUs, summing to 3.1 min.", "BoltzTraP2, band interpolation and Boltzmann transport (24 atoms, 25 bands, 284 irreducible k-points): 9 s on 4 vCPUs (Intel Xeon).", "BoltzTraP2, band interpolation and search for valleys (24 atoms, 25 bands, 284 irreducible k-points): 3 s on 4 vCPUs (Intel Xeon).", "Together these used 50 vCPU-minutes."]}}